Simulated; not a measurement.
{"formula": "HfO2", "crystal": "monoclinic HfO2", "space_group": "P2_1/c", "property": "how much a point defect lowers the lattice thermal conductivity", "of": {"defect": "Y on Hf's site", "site": "4e (0.2237, 0.0417, 0.2922)", "charge": -1, "unpaired_electrons": 0, "guest's_distance_from_that_site_in_r²SCAN_Å": 0.04, "masses_amu": {"Y": 88.9, "Hf": 178.5}, "1e20_per_cm3_as_percent_of_the_atoms": 0.11}, "series": ["Defects on Hf's site in monoclinic HfO2, at a charge of −1, as scatterers of heat", "Y on Hf's site in monoclinic HfO2, at each charge, as a scatterer of heat", "Y on Hf's site in different crystals, at a charge of −1, as a scatterer of heat"], "method": {"programs": "VASP 6.6.1 for the forces, phono3py 4.13 for three-phonon scattering and the Boltzmann equation, FourPhonon 1.3 for four-phonon scattering, and our own scripts for the sum over the three lowest branches, isotope scattering (by Tamura's formula), relaxations, force constants and T-matrix", "steps": ["The defect's spin and starting structure were taken from a separate search of ours in VASP, among several structures. By that search's energies in r²SCAN, set against HSE06's band edges, this is its stable charge for Fermi levels from 0.75 to 5.68 eV above the valence-band top, in a gap of 5.68 eV.", "It was relaxed in r²SCAN in supercells of 72 and 144 sites, and from r²SCAN's structure in HSE06 and in PBEsol in 72, each at that method's own lattice constants, in a uniform background charge. Its distances and stretching constants are given for the large supercell in r²SCAN, and for the small one in the other two.", "In each of those, force constants were calculated for the guest and its first neighbours, and for any far-moved or spin-bearing atoms and their neighbours, by moves of ±0.02 Å, with symmetry used for equivalent atoms. In r²SCAN's small supercell that was done for the nearest 14 atoms, out to about the second neighbours, and every method takes the outer ones' part from there. HSE06 and PBEsol take the change from the small supercell to the large one from r²SCAN. Further out, to about 9 Å, the change in the force constants comes from the defect's strain and the pure crystal's third-order constants.", "Each phonon's rate of scattering is the T-matrix's, which holds to all orders for one defect in an endless crystal (after Mingo and others, 2010). It's averaged over the defect's orientations, multiplied by the concentration, and added to the phonon's other rates. A rate that is given for a frequency is a weighted mean over the phonons within about 12% of it, each scaled to it as the fourth power (or within about 20% and as the square, for the pure crystal's). So near a sharp resonance it can be far from the rate at that very frequency. Mass and bonds interfere, so their separate parts don't add up to the whole. A resonance here is a frequency at which one scattering channel's phase shift rises through an odd multiple of π/2, where that channel scatters as strongly as it can. It may be sharp or very broad, and is counted only if the shift goes on by at least 0.1π before it falls back. The shifts are found with the crystal's spectrum smoothed over about 0.2% of its highest frequency, so a resonance that needs a sharper feature of that spectrum, such as a flat band's edge, isn't counted. In 200 tests on coarser grids of frequencies and wavevectors, 96% gave the same result within 3%. In the others the lowest resonance moved by up to 60%, or was found on only one grid.", "The pure crystal was relaxed in each method, at 0 K and with no thermal expansion. HSE06's was relaxed in r²SCAN with the hybrid's change in the forces and stress added, as found in a supercell of 72 atoms.", "Its harmonic force constants come from moving each atom by ±0.02 Å, in r²SCAN in a supercell of 144 atoms. HSE06's and PBEsol's are those, plus the method's own difference from r²SCAN in 72 atoms. Each supercell has one k-point, away from Γ, and a cutoff of 420 eV. The dipoles' long-range part has VASP's Born charges in PBEsol, and the electronic permittivity in r²SCAN from our DFT code. It's multiplied by 1.03 in HSE06 and 0.92 in PBEsol, as fitted to their distant force constants.", "Its third- and fourth-order constants were fitted to the forces in small, randomly shaken supercells, in r²SCAN and in PBEsol. HSE06 has no fit of its own. It takes r²SCAN's, with the third order multiplied by 1.02, the ratio of the two methods' cubic forces in one shaken supercell.", "The conductivity is the lattice's alone, with three-phonon, four-phonon and natural isotope scattering, and is a mean over directions unless one is named. Relaxation times were summed over a mesh of 2,197 wavevectors, except in the three lowest branches, which our own script summed over 6,000 distinct ones that crowd towards Γ. There the three- and four-phonon rates are interpolated, with the three-phonon ones near Γ calculated on meshes two and four times as fine. For longer waves than were calculated, both are taken to fall as the square of the frequency. What the full solution of the Boltzmann equation adds to the relaxation times' result was taken from a mesh of 125 wavevectors, and the tunnelling between branches was added."], "known_error": "This method missed our pass mark against measurements at 300 K. For 11 impurities that give few free carriers, r²SCAN's added thermal resistivity is typically off by a factor of 1.6, either way, where the mark was 1.5. The worst three are off by 2.5 to 3, and the conductivity itself typically by 22%. Of 21 pairs of their samples that differ clearly, 15 are in the right order. A twelfth impurity gave no result. No oxide is in that check. It's much worse for dopants that give free carriers. For five in Si, 3C-SiC and GaN, the measured added resistivity is typically four times r²SCAN's, and can be far more, probably because the carriers' own scattering is left out. So these values aren't those of a crystal with that many free carriers. The change in the force constants is cut off beyond the nearest atoms, in every method alike. Against r²SCAN's own forces for a frozen sound wave, on ten dopants, that put the bonds' part of the scattering off by about 10% in the middle of the acoustic band, and by a typical factor of 1.5 (2.7 at worst) at the lowest frequencies tested, either way. Against published calculations of 12 defects, r²SCAN's added resistivity is within 40% for nine. For three shallow dopants it's about two to four times smaller than theirs, which we haven't explained."}, "results": {"r²SCAN": {"mean_conductivity_at_300_K_without_free_carriers_W_per_m_K": {"pure": 13.1, "1e17 per cm³": 13.1, "1e18 per cm³": 13.1, "1e19 per cm³": 13.0, "1e20 per cm³": 12.3, "1e21 per cm³": 8.97}, "defects_per_cm3_that_lower_it_by": {"a tenth": 1.7e+20, "half": "over 1e21"}, "with_1e20_defects_per_cm3": {"fall_at_300_K_percent": 6.3, "added_thermal_resistivity_at_300_K_m_K_per_kW": 5.1, "conductivity_at_300_K_with_part_of_the_scattering_W_per_m_K": {"the change of mass alone": 12.6, "the change of the bonds alone": 12.5}, "other_conductivities_W_per_m_K": {"along a, at 300 K": {"pure": 13.1, "with_defects": 12.3}, "along b, at 300 K": {"pure": 14.9, "with_defects": 14.0}, "across a and b, at 300 K": {"pure": 11.2, "with_defects": 10.5}, "at 200 K": {"pure": 21.7, "with_defects": 19.4}, "at 400 K": {"pure": 9.51, "with_defects": 9.1}, "at 600 K": {"pure": 6.32, "with_defects": 6.16}, "with boundaries that limit free paths to 20 nm, at 300 K": {"pure": 5.41, "with_defects": 5.08}, "with boundaries that limit free paths to 100 nm, at 300 K": {"pure": 8.42, "with_defects": 7.82}, "with boundaries that limit free paths to 1000 nm, at 300 K": {"pure": 11.4, "with_defects": 10.6}}, "below_which_half_of_the_heat_is_carried_by_relaxation_times_at_300_K": {"frequency_THz": {"pure": 2.3}, "free_path_nm": {"pure": 41}}, "mean_scattering_rates_of_phonons_at_300_K_per_ns": {"1.5 THz": {"by_the_defects": 0.75, "by_their_mass_alone": 0.29, "by_their_bonds_alone": 0.64, "in_the_pure_crystal": 40}, "2 THz": {"by_the_defects": 2.1, "by_their_mass_alone": 0.95, "by_their_bonds_alone": 2.0, "in_the_pure_crystal": 61}, "3 THz": {"by_the_defects": 12, "by_their_mass_alone": 6.5, "by_their_bonds_alone": 9.5, "in_the_pure_crystal": 120}, "4 THz": {"by_the_defects": 44, "by_their_mass_alone": 26, "by_their_bonds_alone": 20, "in_the_pure_crystal": 180}, "6 THz": {"by_the_defects": 51, "by_their_mass_alone": 39, "by_their_bonds_alone": 28, "in_the_pure_crystal": 330}, "8 THz": {"by_the_defects": 86, "by_their_mass_alone": 50, "by_their_bonds_alone": 54, "in_the_pure_crystal": 670}}}, "lowest_resonance": {"frequency_THz": 8.0}, "the_guest's_neighbours": [{"to": "2 O", "distance_Å": 2.16, "stretching_constant_eV_per_Å2": 6.5}, {"to": "1 O", "distance_Å": 2.23, "stretching_constant_eV_per_Å2": 4.8}, {"to": "1 O", "distance_Å": 2.27, "stretching_constant_eV_per_Å2": 3.4}, {"to": "1 O", "distance_Å": 2.3, "stretching_constant_eV_per_Å2": 3.1}, {"to": "1 O", "distance_Å": 2.32, "stretching_constant_eV_per_Å2": 2.1}, {"to": "1 O", "distance_Å": 2.34, "stretching_constant_eV_per_Å2": 2.2}], "Hf's_neighbours_in_the_pure_crystal": [{"to": "1 O", "distance_Å": 2.03, "stretching_constant_eV_per_Å2": 7.6}, {"to": "1 O", "distance_Å": 2.04, "stretching_constant_eV_per_Å2": 6.7}, {"to": "2 O", "distance_Å": 2.13, "stretching_constant_eV_per_Å2": 4.0}, {"to": "1 O", "distance_Å": 2.15, "stretching_constant_eV_per_Å2": 3.6}, {"to": "1 O", "distance_Å": 2.22, "stretching_constant_eV_per_Å2": 0.2}, {"to": "1 O", "distance_Å": 2.24, "stretching_constant_eV_per_Å2": 1.1}], "principal_stiffnesses_against_moving_that_atom_alone_eV_per_Å2": {"Y": [18.2, 20.9, 22.0], "Hf in the pure crystal": [23.6, 24.7, 25.1]}}, "HSE06": {"mean_conductivity_at_300_K_without_free_carriers_W_per_m_K": {"pure": 13.0, "1e17 per cm³": 13.0, "1e18 per cm³": 13.0, "1e19 per cm³": 13.0, "1e20 per cm³": 12.3, "1e21 per cm³": 9.08}, "defects_per_cm3_that_lower_it_by": {"a tenth": 1.8e+20, "half": "over 1e21"}, "with_1e20_defects_per_cm3": {"fall_at_300_K_percent": 6.0, "added_thermal_resistivity_at_300_K_m_K_per_kW": 4.9, "conductivity_at_300_K_with_part_of_the_scattering_W_per_m_K": {"the change of mass alone": 12.6, "the change of the bonds alone": 12.5}, "other_conductivities_W_per_m_K": {"along a, at 300 K": {"pure": 13.2, "with_defects": 12.4}, "along b, at 300 K": {"pure": 14.6, "with_defects": 13.7}, "across a and b, at 300 K": {"pure": 11.4, "with_defects": 10.7}, "at 200 K": {"pure": 21.7, "with_defects": 19.4}, "at 400 K": {"pure": 9.49, "with_defects": 9.1}, "at 600 K": {"pure": 6.31, "with_defects": 6.16}, "with boundaries that limit free paths to 20 nm, at 300 K": {"pure": 5.4, "with_defects": 5.08}, "with boundaries that limit free paths to 100 nm, at 300 K": {"pure": 8.4, "with_defects": 7.81}, "with boundaries that limit free paths to 1000 nm, at 300 K": {"pure": 11.3, "with_defects": 10.6}}, "below_which_half_of_the_heat_is_carried_by_relaxation_times_at_300_K": {"frequency_THz": {"pure": 2.3}, "free_path_nm": {"pure": 41}}, "mean_scattering_rates_of_phonons_at_300_K_per_ns": {"1.5 THz": {"by_the_defects": 0.65, "by_their_mass_alone": 0.28, "by_their_bonds_alone": 0.53, "in_the_pure_crystal": 40}, "2 THz": {"by_the_defects": 1.9, "by_their_mass_alone": 0.92, "by_their_bonds_alone": 1.7, "in_the_pure_crystal": 61}, "3 THz": {"by_the_defects": 12, "by_their_mass_alone": 6.5, "by_their_bonds_alone": 8.7, "in_the_pure_crystal": 120}, "4 THz": {"by_the_defects": 43, "by_their_mass_alone": 25, "by_their_bonds_alone": 20, "in_the_pure_crystal": 190}, "6 THz": {"by_the_defects": 49, "by_their_mass_alone": 38, "by_their_bonds_alone": 27, "in_the_pure_crystal": 330}, "8 THz": {"by_the_defects": 87, "by_their_mass_alone": 49, "by_their_bonds_alone": 56, "in_the_pure_crystal": 670}}}, "lowest_resonance": {"frequency_THz": 8.0}, "the_guest's_neighbours": [{"to": "2 O", "distance_Å": 2.15, "stretching_constant_eV_per_Å2": 6.5}, {"to": "1 O", "distance_Å": 2.23, "stretching_constant_eV_per_Å2": 4.8}, {"to": "1 O", "distance_Å": 2.26, "stretching_constant_eV_per_Å2": 3.4}, {"to": "1 O", "distance_Å": 2.28, "stretching_constant_eV_per_Å2": 3.1}, {"to": "1 O", "distance_Å": 2.31, "stretching_constant_eV_per_Å2": 1.8}, {"to": "1 O", "distance_Å": 2.33, "stretching_constant_eV_per_Å2": 1.9}], "Hf's_neighbours_in_the_pure_crystal": [{"to": "1 O", "distance_Å": 2.03, "stretching_constant_eV_per_Å2": 7.2}, {"to": "1 O", "distance_Å": 2.04, "stretching_constant_eV_per_Å2": 6.5}, {"to": "2 O", "distance_Å": 2.12, "stretching_constant_eV_per_Å2": 4.0}, {"to": "1 O", "distance_Å": 2.15, "stretching_constant_eV_per_Å2": 3.6}, {"to": "1 O", "distance_Å": 2.22, "stretching_constant_eV_per_Å2": -0.2}, {"to": "1 O", "distance_Å": 2.23, "stretching_constant_eV_per_Å2": 1.0}], "principal_stiffnesses_against_moving_that_atom_alone_eV_per_Å2": {"Y": [18.3, 20.9, 22.1], "Hf in the pure crystal": [24.0, 25.2, 25.5]}}, "PBEsol": {"mean_conductivity_at_300_K_without_free_carriers_W_per_m_K": {"pure": 13.2, "1e17 per cm³": 13.2, "1e18 per cm³": 13.2, "1e19 per cm³": 13.1, "1e20 per cm³": 12.4, "1e21 per cm³": 9.12}, "defects_per_cm3_that_lower_it_by": {"a tenth": 1.8e+20, "half": "over 1e21"}, "with_1e20_defects_per_cm3": {"fall_at_300_K_percent": 6.1, "added_thermal_resistivity_at_300_K_m_K_per_kW": 4.9, "conductivity_at_300_K_with_part_of_the_scattering_W_per_m_K": {"the change of mass alone": 12.7, "the change of the bonds alone": 12.7}, "other_conductivities_W_per_m_K": {"along a, at 300 K": {"pure": 13.0, "with_defects": 12.2}, "along b, at 300 K": {"pure": 15.4, "with_defects": 14.4}, "across a and b, at 300 K": {"pure": 11.3, "with_defects": 10.6}, "at 200 K": {"pure": 22.2, "with_defects": 19.9}, "at 400 K": {"pure": 9.56, "with_defects": 9.16}, "at 600 K": {"pure": 6.33, "with_defects": 6.18}, "with boundaries that limit free paths to 20 nm, at 300 K": {"pure": 5.37, "with_defects": 5.05}, "with boundaries that limit free paths to 100 nm, at 300 K": {"pure": 8.44, "with_defects": 7.85}, "with boundaries that limit free paths to 1000 nm, at 300 K": {"pure": 11.4, "with_defects": 10.7}}, "below_which_half_of_the_heat_is_carried_by_relaxation_times_at_300_K": {"frequency_THz": {"pure": 2.3}, "free_path_nm": {"pure": 42}}, "mean_scattering_rates_of_phonons_at_300_K_per_ns": {"1.5 THz": {"by_the_defects": 0.78, "by_their_mass_alone": 0.3, "by_their_bonds_alone": 0.69, "in_the_pure_crystal": 40}, "2 THz": {"by_the_defects": 2.2, "by_their_mass_alone": 1.0, "by_their_bonds_alone": 2.2, "in_the_pure_crystal": 60}, "3 THz": {"by_the_defects": 11, "by_their_mass_alone": 6.5, "by_their_bonds_alone": 9.0, "in_the_pure_crystal": 120}, "4 THz": {"by_the_defects": 43, "by_their_mass_alone": 26, "by_their_bonds_alone": 19, "in_the_pure_crystal": 180}, "6 THz": {"by_the_defects": 50, "by_their_mass_alone": 41, "by_their_bonds_alone": 29, "in_the_pure_crystal": 320}, "8 THz": {"by_the_defects": 75, "by_their_mass_alone": 47, "by_their_bonds_alone": 46, "in_the_pure_crystal": 670}}}, "lowest_resonance": {"frequency_THz": 7.8}, "the_guest's_neighbours": [{"to": "1 O", "distance_Å": 2.15, "stretching_constant_eV_per_Å2": 6.7}, {"to": "1 O", "distance_Å": 2.15, "stretching_constant_eV_per_Å2": 6.2}, {"to": "1 O", "distance_Å": 2.22, "stretching_constant_eV_per_Å2": 4.9}, {"to": "1 O", "distance_Å": 2.26, "stretching_constant_eV_per_Å2": 3.3}, {"to": "1 O", "distance_Å": 2.28, "stretching_constant_eV_per_Å2": 3.1}, {"to": "1 O", "distance_Å": 2.3, "stretching_constant_eV_per_Å2": 2.1}, {"to": "1 O", "distance_Å": 2.32, "stretching_constant_eV_per_Å2": 2.4}], "Hf's_neighbours_in_the_pure_crystal": [{"to": "1 O", "distance_Å": 2.03, "stretching_constant_eV_per_Å2": 7.2}, {"to": "1 O", "distance_Å": 2.04, "stretching_constant_eV_per_Å2": 6.7}, {"to": "2 O", "distance_Å": 2.13, "stretching_constant_eV_per_Å2": 4.1}, {"to": "1 O", "distance_Å": 2.15, "stretching_constant_eV_per_Å2": 3.5}, {"to": "1 O", "distance_Å": 2.22, "stretching_constant_eV_per_Å2": 0.3}, {"to": "1 O", "distance_Å": 2.22, "stretching_constant_eV_per_Å2": 1.7}], "principal_stiffnesses_against_moving_that_atom_alone_eV_per_Å2": {"Y": [17.7, 20.3, 21.3], "Hf in the pure crystal": [23.0, 24.4, 24.5]}}}, "agreement": "At 300 K, 1e20 of these defects per cm³ lower the mean conductivity by 6.3% in r²SCAN, 6% in HSE06 and 6.1% in PBEsol. So the methods agree closely on the added resistivity, whose largest value is 1.04 times the smallest. Beside that of the Hf that it replaces, the guest's mean stiffness is 17% lower in r²SCAN, 18% lower in HSE06 and 18% lower in PBEsol. In every method the changes of mass and of the bonds scatter about equally. The lowest resonance is at 8.0 THz in r²SCAN, 8.0 THz in HSE06 and 7.8 THz in PBEsol.", "structure": {"host": {"cell_in_Å": {"r²SCAN": {"a": 5.09, "b": 5.158, "c": 5.266, "β": 99.473}, "HSE06": {"a": 5.091, "b": 5.147, "c": 5.263, "β": 99.523}, "PBEsol": {"a": 5.075, "b": 5.156, "c": 5.243, "β": 99.625}}, "sites_in_r²SCAN": [["Hf", "4e", 0.2237, 0.0417, 0.2922], ["O", "4e", 0.0523, 0.7422, 0.5209], ["O", "4e", 0.4295, 0.1655, 0.6568]], "starting_structure": "a measured one from the Crystallography Open Database"}, "the_guest's_place_in_r²SCAN_as_fractions_of_the_cell": [0.223, 0.035, 0.289], "nearby_atoms_in_r²SCAN_in_Å_from_the_guest_with_x_along_a_and_y_in_the_plane_of_a_and_b": [["Y", 0.0, 0.0, 0.0], ["O", 1.86, -1.06, 0.32], ["O", 1.18, 1.66, -0.72], ["O", -0.71, -1.52, -1.48], ["O", 0.77, 0.68, 2.03], ["O", -1.65, 1.2, 1.06], ["O", -1.15, -1.59, 1.24], ["O", -1.19, 1.12, -1.68], ["Hf", 2.46, -0.4, 2.18], ["Hf", -2.22, -2.56, -0.43], ["Hf", 0.44, 2.19, -2.58], ["Hf", -0.43, 2.17, 2.62], ["Hf", -2.19, 2.6, -0.42], ["Hf", -2.64, -0.39, 2.18]]}, "notes": {"on all the methods": ["These values are for this defect alone, spread at random, with no clusters or precipitates. The higher concentrations may be far more than the crystal can dissolve.", "A charged defect comes with free carriers or with other defects that balance its charge, and their own scattering is left out, as is any heat that carriers conduct. For a shallow dopant, the free carriers can scatter more than the dopant does.", "The charge's pull on the ions is included only within the supercell. In 16 tests in r²SCAN, carrying it on to 11 Å by Coulomb's law typically raised the added resistivity by about 10% (from −4 to +21%), so it's probably a little low here, unless other charges screen that pull. The rates at the lowest frequencies typically rose by half, and at most nearly threefold, while some others fell. In 56 more tests it moved the lowest resonance by over 10% in about a tenth, and at most by a factor of two.", "Spin–orbit coupling is left out.", "In r²SCAN, the added resistivity at 1e20 per cm³ changes by 0.71% without the finest mesh of wavevectors, by relaxation times, and by 4.7% if the second neighbours' own force constants come from the strain alone.", "One of the pure crystal's shear moduli can be found from its long waves in two ways, which elasticity requires to agree. As speeds of sound, they differ by 9% in r²SCAN, probably from errors in the supercell's most distant force constants. ", "The fit of r²SCAN's third-order constants leaves 9.4% of the cubic forces unexplained, against 3 to 6% in most of our crystals, so the pure crystal's scattering is less sure.", "The pure crystal's own force constants and scattering rates were calculated once beforehand, in 731 core-hours, which the runs below leave out.", "VASP prints its BRMIX warning once in a charged cell's first, rough run, since that starts from neutral atoms' density. That one is harmless."]}, "run_times": ["r²SCAN relaxation in VASP (72 atoms): 590 s on 16 vCPUs (AMD EPYC).", "r²SCAN force constants in VASP, 3 runs (72 atoms): 1,557 to 2,339 s each on 16 vCPUs (AMD EPYC, Intel Xeon).", "the change in the force constants, and the supercell's stability, 4 runs: 1 to 2 s each on 4 vCPUs (AMD EPYC, Intel Xeon).", "r²SCAN relaxation in VASP (144 atoms): 751 s on 32 vCPUs (Intel Xeon).", "r²SCAN force constants in VASP, 4 runs (144 atoms): 1,990 to 3,199 s each on 32 vCPUs (AMD EPYC).", "the T-matrix, and the Boltzmann equation in phono3py, 3 runs: 193 to 234 s each on 16 vCPUs (AMD EPYC, Intel Xeon).", "the scattering's phase shifts, for any resonances, 3 runs: 56 to 85 s each on 16 vCPUs (AMD EPYC, Intel Xeon).", "HSE06 relaxation in VASP (72 atoms): 1,005 s on 16 vCPUs (Intel Xeon).", "HSE06 force constants in VASP, 8 runs (72 atoms): 1,906 to 3,705 s each on 16 vCPUs (AMD EPYC, Intel Xeon).", "PBEsol relaxation in VASP (72 atoms): 327 s on 16 vCPUs (AMD EPYC).", "PBEsol force constants in VASP (72 atoms): 1,682 s on 16 vCPUs (AMD EPYC)."]}